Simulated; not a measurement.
{"formula": "Hf2ZrC2", "space_group": "R-3m", "property": "electron–phonon coupling and superconductivity", "method": {"name": "An attempt at harmonic phonons and their coupling to the electrons by linear response in r²SCAN, without spin–orbit coupling, and then at the isotropic Eliashberg equations, with an assumed μ* of 0.13, the conventional value (arXiv:cond-mat/9604124), which we take at the phonons' root mean square energy", "program": "dft", "known_error": "In our tests, several metals that have been made had an imaginary phonon in PBEsol, and of the 48 that didn't, three had one in r²SCAN."}, "notes": ["The DFT code relaxed the crystal again in r²SCAN, where its volume is the same. Linear response gave its harmonic phonons and their coupling to the electrons, on a mesh that stands for a supercell 21 Å wide. The electrons' smearing of 0.4 eV, with which the phonons were calculated, can hide a weak charge-density wave. For the sums over the Fermi surface, the phonons and their coupling were interpolated onto a much denser mesh."], "caution": "Some of these results are doubtful; see the notes after them.", "values": {"electron_phonon_coupling_lambda": null, "superconducting_temperature_K": null}, "structure": {"cell": {"a": 3.309, "c": 24.063}, "sites": [["Hf", "6c", 0, 0, 0.2257], ["Zr", "3a", 0, 0, 0], ["C", "6c", 0, 0, 0.3926]], "relaxed_in": "r²SCAN", "starting_structure": "a calculated one from the Alexandria database"}, "ground_state": {"method": "r²SCAN", "program": "dft", "energy_above_hull_meV_per_atom": 42, "magnetic_order": "none"}, "notes_on_the_results": {"notes": ["No value is given. Its phonons are real at the calculated wavevectors but come out imaginary between them, as they do in a crystal that is nearly unstable, or on a mesh that is too coarse. There were 5 runs, in which the phonons' mesh, the k-points and the Fermi surface's mesh stood for supercells of the following widths. At 11, 33 and 89 Å, some phonons came out imaginary between the calculated wavevectors, and λ was 0.32. At 12, 37 and 100 Å, some phonons came out imaginary between the calculated wavevectors, and λ was 0.33. At 16, 31 and 94 Å, some phonons came out imaginary between the calculated wavevectors, and λ was 0.36. At 17, 35 and 104 Å, the same happened. At 21, 41 and 124 Å, some phonons came out imaginary between the calculated wavevectors, and λ was 0.37. No larger mesh was tried, by our limits on a calculation's memory and time.", "The run's numbers follow all the same. They may be far off.", "Coupling: λ = 0.37, with 0.48 states per eV per atom at r²SCAN's Fermi level. The phonons that couple have a logarithmic mean of 12.8 meV and a root mean square of 31.3 meV, so λ⟨ω²⟩ = 361 meV². That product goes inversely as the mass of the atoms that move, so it weighs light atoms most, and compares the strength of scattering only between crystals of like masses. The highest phonon is 78.9 meV.", "Phonons under 15.5 meV give half of λ. By wavevector, the 25% of the zone that couples most strongly gives half. The three lowest of the 15 branches give 53%. By the atoms that move, Hf gives 0.25, Zr gives 0.05 and C gives 0.07.", "Transition: the isotropic Eliashberg equations give none down to 0.1 K with an assumed repulsion of μ* = 0.13, and 0.25 K with 0.10. The anisotropic equations, which let the gap vary over the Fermi surface as it can in a clean crystal, and follow the density of states away from the Fermi level, give 0.36 K.", "The coupling makes the electrons 1 + λ = 1.37 times as heavy, and with that their heat capacity over the temperature is γ = 7.75 mJ/(mol K²) per formula unit. The bands alone give a plasma energy of E = 3.6 eV and a Fermi speed of v = 0.39 × 10⁶ m/s, in the mean over directions. With no isotropic transition, no gap, penetration depth or coherence length is given.", "With an eighth of the points on the mesh for the Fermi surface, λ comes out 1% lower. The full mesh's density of states is within 3% of the converged one. These numbers are from the run at 21, 41 and 124 Å. At q = (0, 0, 1.5) and q = (0.5, 0, 0.5) in the reciprocal axes of the cell that is given, where a distortion would double the primitive cell, the phonons are merely interpolated, so an instability there could be missed. The usual correction of the interpolated phonons, from a finer mesh of k-points, couldn't be had, so they are interpolated plainly, which can put λ a fifth or more off."]}, "run_times": {"this_property": ["r²SCAN single point, 2 runs (5 atoms): 4 s (121 k-points) and 7 s (1,250 k-points) on 4 vCPUs.", "r²SCAN relaxation (5 atoms, 578 k-points, 4 steps): 8 s on 4 vCPUs (AMD EPYC).", "r²SCAN DFPT electron–phonon coupling with its ground state, Boltzmann resistivity and Eliashberg equations (5 atoms, 432 k-points, 16-point q-mesh, 8,192-point fine k- and q-mesh): 19 min on 16 vCPUs (Intel Xeon).", "r²SCAN DFPT electron–phonon coupling with its ground state, Boltzmann resistivity and Eliashberg equations, 4 runs (5 atoms): from 28 min (675 k-points, 25-point q-mesh, 12,800-point fine k- and q-mesh) to 76 min (800 k-points, 100-point q-mesh, 21,600-point fine k- and q-mesh) on 60 vCPUs (Intel Xeon), summing to 3.1 h.", "Together these used 192 vCPU-hours."]}}